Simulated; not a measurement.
{"formula": "LaAg2SbSe4", "space_group": "Imma", "property": "orbital make-up of the electronic states", "method": {"name": "r²SCAN+rVV10, with Löwdin's projections of the states", "program": "our DFT code", "known_error": "In our tests on 61 crystals, our DFT code and VASP agreed within 0.05 eV on a centre and 1 point on a share nine times in ten, but another choice of orbitals often changes a share by 10 to 60% of itself, and typically moves a centre by 0.1 eV, or by 0.3 for an early metal's d and 0.7 for a metal's p."}, "notes": ["Our DFT code projects the states on free atoms' orbitals, made orthogonal by Löwdin's method, and our own script averages over energy, so counts and shares are approximate.", "A shell's centre is the mean energy of the middle 80% of its filled states, over all its element's atoms, and its marks are the means around their 10% and 90% points. Its count includes its share of the bonds, so a formally empty shell has one too.", "Energies are from the valence-band top, and states are counted down to −12 eV, or −17 for La 5d, Sb 5s, Sb 5p and Se 4p. A shell may have gaps between its marks, so its centre is a mean and needn't be a level. Weight in a distant band can pull a mark far out, and the centre too.", "The shares of the highest filled and the lowest empty state are means over any states that are degenerate with them. Those within 0.3 eV can differ, since a flatter band nearby can outweigh that state.", "The rest of the states lies in shells that aren't named, such as most elements' outer s, or in no orbital, as between the atoms. At the lowest empty state it is so large that the named shells are a poor description. Most metals' empty p shells aren't projected on, so their neighbours' counts and shares take in part of that weight.", "The d shell of La is wide enough to take in part of the neighbours' states, so its weight in the filled states can be too high.", "The f shell of La is empty in the free atom, so its count is mixed in from other states, and its weight in the filled states depends much on the projection.", "These states are calculated without spin–orbit coupling, which would split Sb 5p and Se 4p.", "The remaining notes are on the crystal's structure and ground state.", "r²SCAN+rVV10 puts Cu's and Ag's filled d levels too high, so such a compound's gap is typically 0.6 to 1.1 eV too narrow, and can close."], "structure": {"cell": {"a": 8.038, "b": 8.46, "c": 11.693}, "sites": [["Ag", "4a", 0, 0, 0], ["Ag", "4c", 0.25, 0.25, 0.25], ["La", "4b", 0, 0, 0.5], ["Sb", "4d", 0.25, 0.25, 0.75], ["Se", "8h", 0, 0.001, 0.7564], ["Se", "8i", 0.2398, 0.25, 0.9978]], "relaxed_in": "r²SCAN+rVV10", "starting_structure": "a calculated one from the Alexandria database"}, "values": {"filled_shells": {"Ag 4d": {"electrons_per_atom": 9.9, "centre_eV": -3.64, "lower_mark_eV": -4.5, "upper_mark_eV": -2.1}, "La 5d": {"electrons_per_atom": 1.8, "centre_eV": null, "lower_mark_eV": null, "upper_mark_eV": -1.1}, "La 4f": {"electrons_per_atom": 0.2, "centre_eV": -1.69, "lower_mark_eV": -3.8, "upper_mark_eV": -0.6}, "Sb 5s": {"electrons_per_atom": 1.9, "centre_eV": -8.62, "lower_mark_eV": -12.4, "upper_mark_eV": -1.5}, "Sb 5p": {"electrons_per_atom": 2.4, "centre_eV": null, "lower_mark_eV": null, "upper_mark_eV": -1.9}, "Se 4p": {"electrons_per_atom": 4.6, "centre_eV": -2.91, "lower_mark_eV": -5.0, "upper_mark_eV": -0.9}}, "shares_within_0.3_eV_of_the_valence_band_top_percent": {"Se 4p": 65, "Sb 5s": 14, "Ag 4d": 11, "La 5d": 5, "Sb 5p": 2, "La 4f": 1, "the rest": 2}, "shares_within_0.3_eV_of_the_conduction_band_bottom_percent": {"Sb 5p": 46, "Se 4p": 11, "La 4f": 1, "La 5d": 1, "Ag 4d": 1, "the rest": 39}, "shares_of_the_highest_filled_state_percent": {"Se 4p": 70, "Sb 5s": 14, "Ag 4d": 11, "La 4f": 3, "the rest": 2}, "shares_of_the_lowest_empty_state_percent": {"Sb 5p": 49, "Se 4p": 6, "La 4f": 1, "Ag 4d": 1, "the rest": 42}}, "ground_state": {"method": "r²SCAN+rVV10", "program": "our DFT code", "energy_above_hull_meV_per_atom": 75, "magnetic_order": "none"}, "notes_on_the_results": {"notes": ["Part of La 5d lies far down, among the s bands, which pull its lower mark down to −12.5 eV, and can pull its centre too, which comes out at −3.94 eV, so neither is given as a value.", "Part of Sb 5p lies far down, among the s bands, which pull its lower mark down to −10.3 eV, and can pull its centre too, which comes out at −4.37 eV, so neither is given as a value."]}, "run_times": {"this_property": ["Our DFT code, r²SCAN+rVV10 single point with density of states (16 atoms, 5×5×5 k-mesh, 10×10×10 k-mesh for the density of states): 80 s on 16 vCPUs (Intel Xeon)."]}}